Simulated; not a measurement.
{"pair": "Se–Cs", "atomic_numbers": [34, 55], "series": ["Short-range repulsion between Se and another atom", "Short-range repulsion between Cs and another atom"], "about": "The energy of two neutral atoms as they're pushed together, over that of the separate atoms in the same method. It sets how an ion scatters and slows in plasma etching, sputtering and implantation. Each value is that of the lowest electronic state found with the nuclei at rest. A real collision can be too fast to stay in that state, and can eject electrons, and in a solid the neighbours change the last few eV.", "method": "All-electron calculations in PySCF, spin-unrestricted, with scalar relativity (spin-free X2C), Gaussian nuclei, density fitting and no spin–orbit coupling. The basis is Dyall's uncontracted all-electron triple-zeta one, to which we added even-tempered diffuse functions, and d and f functions in its gaps. It has no counterpoise correction. Of the functionals, r²SCAN is the main one, and only ωB97M-V has a term for dispersion.", "search": "At each distance r²SCAN searched the spins and the numbers of filled σ, π, δ and φ orbitals, in the like double-zeta basis, with real orbitals and the symmetry C2v. It moved one electron at a time, tried the neighbouring distances' configurations and orbitals, and tried opposite spins on the two atoms. The other methods ranked up to twelve of its configurations within 2 eV of its lowest, in that basis. Its own lowest few and each of theirs were then run in the triple-zeta basis, where each method gives its lowest. They all start from r²SCAN's orbitals, so they can miss a state that it puts higher or lacks, as where Hartree–Fock would part the two spins further, or slide into another of the same symmetry. No solution's stability was tested, so one may be a saddle point, and too high. For each free atom, up to eight within 2 eV were run in every method. A d-block atom was also run from every high-spin filling of its s and d orbitals, and of their hybrids. Under about 100 eV, Hartree–Fock then made a like search of its own for the pair, and gives the lower of its two results. MP2 and CCSD(T) weren't run on that search's states.", "correlated_methods": "CCSD(T) is unrestricted MP2 in the triple-zeta basis, plus the difference between CCSD(T) and MP2 in the double-zeta one, without its highest empty orbitals. For the pair it's the lowest over the configurations that are lowest in r²SCAN, ωB97M-V or MP2. A run with an amplitude over 0.6 has broken down, and isn't counted, for the pair or for an atom. CCSD(T) also needs the same Hartree–Fock determinant in both bases. So under 100 eV it isn't given where a jump in the difference between their MP2 correlation energies suggests otherwise, as at about 0.2% of points. MP2 and CCSD(T) correlate the outer 35 of the 89 electrons, and are given only at distances where a gap still lies between those and the rest. In MP2 tests of four heavy pairs that freeze shallow shells, that raised the repulsion by up to 4% at 20 to 110 eV, and by up to 16% at a few eV.", "formulas": "ZBL, Kr–C and Molière aren't calculations of this pair. They're the general screened Coulomb formulas that simulators of sputtering and implantation use, with the last two on Firsov's screening length, as in SDTrimSP's manual (Mutzke et al., report IPP 2019-02).", "numerical_checks": "A sample of 89 pairs was searched again, about twice as widely. Atoms with open d shells are the hardest to search, and there is one such atom in 39 of those pairs, and two in 14. Of the sample's 1845 distances, the second search was over 0.05 eV lower at 5 (at worst by 0.08 eV, for Mg–La at 2.2 Å, or 4% of its energy of 2.11 eV), and the first at 4 (at worst by 0.12 eV, for Br–Zr at 2 Å, or 7.1% of its energy of -1.67 eV). At 24 test geometries of 12 pairs, a much finer grid, exact integrals on the same density, and dropping fewer nearly dependent functions each moved r²SCAN's repulsion by at most 0.004 eV, and at most 0.7%.", "lab_check": "This sort of pair hasn't been checked against measurements, which we have only for pairs of noble gases. Pairs of noble gases missed our check against 26 curves of 14 pairs, which were fitted to the scattering of fast beams between 1954 and 1974, and mostly come from one review (Leonas, Sov. Phys. Usp. 15, 266 (1973)). At the middles of those curves, from 0.4 to 78 eV, r²SCAN's closest approach is off by a mean 5.4% (the mark was 5%, the signed mean is +3.7% and the worst 13%), CCSD(T)'s by 5.4% and the ZBL formula's by 9.7%. In its changes between pairs, of a mean 0.61 Å, r²SCAN is off by 21% (the mark was a third), with the right sign in 219 of the 222 over 0.1 Å.", "free_atoms_in_r²SCAN": {"Se": {"spin": 2, "highest_filled_level_eV": -5.98}, "Cs": {"spin": 1, "highest_filled_level_eV": -2.32}}, "energies_eV": [{"distance_Å": 0.3, "r²SCAN": 10864.8, "LDA": 10837.3, "PBE0": 10858.4, "ωB97M-V": 10864.5, "Hartree–Fock": 10878.9, "ZBL": 11310.1, "Kr–C": 10694.8, "Molière": 11385.0}, {"distance_Å": 0.35, "r²SCAN": 7400.1, "LDA": 7377.0, "PBE0": 7396.2, "ωB97M-V": 7401.3, "Hartree–Fock": 7418.7, "ZBL": 7568.4, "Kr–C": 7142.4, "Molière": 7958.0}, {"distance_Å": 0.4, "r²SCAN": 5122.4, "LDA": 5104.1, "PBE0": 5119.3, "ωB97M-V": 5123.6, "Hartree–Fock": 5137.3, "ZBL": 5242.4, "Kr–C": 4925.8, "Molière": 5735.4}, {"distance_Å": 0.45, "r²SCAN": 3616.2, "LDA": 3600.6, "PBE0": 3614.3, "ωB97M-V": 3617.7, "Hartree–Fock": 3631.8, "ZBL": 3732.9, "Kr–C": 3486.5, "Molière": 4224.6}, {"distance_Å": 0.5, "r²SCAN": 2646.0, "LDA": 2632.9, "PBE0": 2644.7, "ωB97M-V": 2647.7, "Hartree–Fock": 2659.6, "ZBL": 2718.3, "Kr–C": 2521.5, "Molière": 3162.0}, {"distance_Å": 0.6, "r²SCAN": 1521.3, "LDA": 1512.0, "PBE0": 1520.8, "ωB97M-V": 1523.9, "Hartree–Fock": 1533.9, "ZBL": 1518.9, "Kr–C": 1388.9, "Molière": 1832.4}, {"distance_Å": 0.7, "r²SCAN": 918.2, "LDA": 910.3, "PBE0": 917.6, "ωB97M-V": 919.9, "Hartree–Fock": 929.4, "MP2": 921.2, "CCSD(T)": 922.6, "ZBL": 894.5, "Kr–C": 806.6, "Molière": 1095.6}, {"distance_Å": 0.8, "r²SCAN": 558.5, "LDA": 552.3, "PBE0": 558.3, "ωB97M-V": 560.0, "Hartree–Fock": 567.6, "MP2": 560.0, "CCSD(T)": 561.3, "ZBL": 547.8, "Kr–C": 486.9, "Molière": 669.5}, {"distance_Å": 0.9, "r²SCAN": 351.2, "LDA": 346.4, "PBE0": 351.1, "ωB97M-V": 352.4, "Hartree–Fock": 358.3, "MP2": 352.0, "CCSD(T)": 353.1, "ZBL": 345.9, "Kr–C": 302.4, "Molière": 415.7}, {"distance_Å": 1.0, "r²SCAN": 230.5, "LDA": 226.6, "PBE0": 230.5, "ωB97M-V": 231.5, "Hartree–Fock": 236.5, "MP2": 230.9, "CCSD(T)": 231.9, "ZBL": 224.0, "Kr–C": 191.9, "Molière": 261.4}, {"distance_Å": 1.1, "r²SCAN": 156.0, "LDA": 152.7, "PBE0": 156.0, "ωB97M-V": 156.9, "Hartree–Fock": 161.4, "MP2": 156.3, "CCSD(T)": 157.2, "ZBL": 148.4, "Kr–C": 123.7, "Molière": 166.0}, {"distance_Å": 1.2, "r²SCAN": 107.2, "LDA": 104.3, "PBE0": 107.2, "ωB97M-V": 107.9, "Hartree–Fock": 112.0, "MP2": 107.2, "CCSD(T)": 108.1, "ZBL": 100.2, "Kr–C": 80.71, "Molière": 106.4}, {"distance_Å": 1.3, "r²SCAN": 73.75, "LDA": 71.06, "PBE0": 73.68, "ωB97M-V": 74.31, "Hartree–Fock": 77.88, "MP2": 73.59, "CCSD(T)": 74.41, "ZBL": 68.88, "Kr–C": 53.18, "Molière": 68.59}, {"distance_Å": 1.4, "r²SCAN": 50.42, "LDA": 48.06, "PBE0": 50.35, "ωB97M-V": 50.9, "Hartree–Fock": 54.16, "MP2": 50.32, "CCSD(T)": 51.05, "ZBL": 48.14, "Kr–C": 35.31, "Molière": 44.5}, {"distance_Å": 1.5, "r²SCAN": 34.29, "LDA": 32.25, "PBE0": 34.24, "ωB97M-V": 34.71, "Hartree–Fock": 37.71, "MP2": 34.28, "CCSD(T)": 34.91, "ZBL": 34.14, "Kr–C": 23.59, "Molière": 29.02}, {"distance_Å": 1.6, "r²SCAN": 23.23, "LDA": 21.44, "PBE0": 23.19, "ωB97M-V": 23.59, "Hartree–Fock": 26.39, "MP2": 23.3, "CCSD(T)": 23.84, "ZBL": 24.55, "Kr–C": 15.84, "Molière": 19.01}, {"distance_Å": 1.8, "r²SCAN": 10.17, "LDA": 8.899, "PBE0": 10.23, "ωB97M-V": 10.53, "Hartree–Fock": 13.12, "MP2": 10.5, "CCSD(T)": 10.9, "ZBL": 13.15, "Kr–C": 7.235, "Molière": 8.25}, {"distance_Å": 2.0, "r²SCAN": 3.603, "LDA": 2.617, "PBE0": 3.705, "ωB97M-V": 3.972, "Hartree–Fock": 6.264, "MP2": 4.003, "CCSD(T)": 4.303, "ZBL": 7.327, "Kr–C": 3.348, "Molière": 3.625}, {"distance_Å": 2.2, "r²SCAN": 0.28, "LDA": -0.513, "PBE0": 0.388, "ωB97M-V": 0.567, "Hartree–Fock": 2.551, "MP2": 0.664, "CCSD(T)": 0.873, "ZBL": 4.209, "Kr–C": 1.566, "Molière": 1.609}, {"distance_Å": 2.4, "r²SCAN": -1.408, "LDA": -2.034, "PBE0": -1.295, "ωB97M-V": -1.215, "Hartree–Fock": 0.482, "MP2": -1.056, "CCSD(T)": -0.924, "ZBL": 2.475, "Kr–C": 0.739, "Molière": 0.72}, {"distance_Å": 2.6, "r²SCAN": -2.227, "LDA": -2.711, "PBE0": -2.106, "ωB97M-V": -2.108, "Hartree–Fock": -0.64, "MP2": -1.904, "CCSD(T)": -1.826, "ZBL": 1.482, "Kr–C": 0.351, "Molière": 0.324}], "closest_approach": {"about": "The turning point of a head-on collision with that energy in the centre-of-mass frame, by interpolating each method's energies.", "values": [{"energy_eV": 1, "distance_Å": {"r²SCAN": 2.143, "LDA": 2.086, "PBE0": 2.151, "ωB97M-V": 2.166, "Hartree–Fock": 2.338, "MP2": 2.172, "CCSD(T)": 2.19, "ZBL": 2.757, "Kr–C": 2.319, "Molière": 2.318}, "formulas'_errors_in_%_of_r²SCAN's_distance": {"ZBL": 28.6, "Kr–C": 8.2, "Molière": 8.1}, "of_the_methods_but_Hartree–Fock": {"spread_in_%_of_r²SCAN's_distance": 4.8, "against_ZBL": "all stop the atoms closer together"}}, {"energy_eV": 3, "distance_Å": {"r²SCAN": 2.028, "LDA": 1.983, "PBE0": 2.033, "ωB97M-V": 2.045, "Hartree–Fock": 2.169, "MP2": 2.048, "CCSD(T)": 2.062, "ZBL": 2.327, "Kr–C": 2.029, "Molière": 2.046}, "formulas'_errors_in_%_of_r²SCAN's_distance": {"ZBL": 14.7, "Kr–C": 0.0, "Molière": 0.9}, "of_the_methods_but_Hartree–Fock": {"spread_in_%_of_r²SCAN's_distance": 3.9, "against_ZBL": "all stop the atoms closer together"}}, {"energy_eV": 10, "distance_Å": {"r²SCAN": 1.804, "LDA": 1.775, "PBE0": 1.805, "ωB97M-V": 1.812, "Hartree–Fock": 1.876, "MP2": 1.811, "CCSD(T)": 1.821, "ZBL": 1.892, "Kr–C": 1.717, "Molière": 1.754}, "formulas'_errors_in_%_of_r²SCAN's_distance": {"ZBL": 4.9, "Kr–C": -4.8, "Molière": -2.8}, "of_the_methods_but_Hartree–Fock": {"spread_in_%_of_r²SCAN's_distance": 2.5, "against_ZBL": "all stop the atoms closer together"}}, {"energy_eV": 30, "distance_Å": {"r²SCAN": 1.535, "LDA": 1.518, "PBE0": 1.534, "ωB97M-V": 1.538, "Hartree–Fock": 1.564, "MP2": 1.535, "CCSD(T)": 1.54, "ZBL": 1.539, "Kr–C": 1.44, "Molière": 1.492}, "formulas'_errors_in_%_of_r²SCAN's_distance": {"ZBL": 0.3, "Kr–C": -6.1, "Molière": -2.8}, "of_the_methods_but_Hartree–Fock": {"spread_in_%_of_r²SCAN's_distance": 1.4, "against_ZBL": "they disagree on the sign"}}, {"energy_eV": 100, "distance_Å": {"r²SCAN": 1.219, "LDA": 1.211, "PBE0": 1.219, "ωB97M-V": 1.221, "Hartree–Fock": 1.231, "MP2": 1.219, "CCSD(T)": 1.221, "ZBL": 1.2, "Kr–C": 1.149, "Molière": 1.214}, "formulas'_errors_in_%_of_r²SCAN's_distance": {"ZBL": -1.5, "Kr–C": -5.7, "Molière": -0.4}, "of_the_methods_but_Hartree–Fock": {"spread_in_%_of_r²SCAN's_distance": 0.8, "against_ZBL": "all stop the atoms farther apart"}}, {"energy_eV": 300, "distance_Å": {"r²SCAN": 0.936, "LDA": 0.933, "PBE0": 0.936, "ωB97M-V": 0.937, "Hartree–Fock": 0.942, "MP2": 0.937, "CCSD(T)": 0.938, "ZBL": 0.932, "Kr–C": 0.902, "Molière": 0.97}, "formulas'_errors_in_%_of_r²SCAN's_distance": {"ZBL": -0.4, "Kr–C": -3.7, "Molière": 3.6}, "of_the_methods_but_Hartree–Fock": {"spread_in_%_of_r²SCAN's_distance": 0.5, "against_ZBL": "all stop the atoms farther apart"}}, {"energy_eV": 1000, "distance_Å": {"r²SCAN": 0.683, "LDA": 0.681, "PBE0": 0.683, "ωB97M-V": 0.683, "Hartree–Fock": 0.685, "ZBL": 0.678, "Kr–C": 0.659, "Molière": 0.718}, "formulas'_errors_in_%_of_r²SCAN's_distance": {"ZBL": -0.7, "Kr–C": -3.4, "Molière": 5.2}, "of_the_methods_but_Hartree–Fock": {"spread_in_%_of_r²SCAN's_distance": 0.3, "against_ZBL": "all stop the atoms farther apart"}}, {"energy_eV": 3000, "distance_Å": {"r²SCAN": 0.4794, "LDA": 0.4786, "PBE0": 0.4793, "ωB97M-V": 0.4794, "Hartree–Fock": 0.4801, "ZBL": 0.4841, "Kr–C": 0.4728, "Molière": 0.509}, "formulas'_errors_in_%_of_r²SCAN's_distance": {"ZBL": 1.0, "Kr–C": -1.4, "Molière": 6.3}, "of_the_methods_but_Hartree–Fock": {"spread_in_%_of_r²SCAN's_distance": 0.2, "against_ZBL": "all stop the atoms closer together"}}]}, "momentum_transfer_cross_section": {"about": "The classical scattering integral of 1 − cos θ over the impact area, at that energy in the centre-of-mass frame, by our own quadrature. A calculated curve counts only where it's positive, so the pair's attraction is left out. The nuclear stopping is the energy that the moving atom loses to one at rest, integrated over the impact area, and so is that area times half its loss in a head-on collision. It's for the elements' mean masses, and leaves out electronic stopping.", "values": [{"energy_eV": 100, "area_Å²": {"r²SCAN": 5.45, "LDA": 5.37, "PBE0": 5.45, "ωB97M-V": 5.46, "Hartree–Fock": 5.56, "MP2": 5.44, "CCSD(T)": 5.47, "ZBL": 5.25, "Kr–C": 4.76, "Molière": 5.24}, "formulas'_errors_in_%_of_r²SCAN's_area": {"ZBL": -3.7, "Kr–C": -12.6, "Molière": -3.9}, "nuclear_stopping": {"Se on Cs": {"energy_in_the_laboratory_eV": 159, "eV_Å²": {"r²SCAN": 406.0, "ZBL": 391.0}}, "Cs on Se": {"energy_in_the_laboratory_eV": 268, "eV_Å²": {"r²SCAN": 684.0, "ZBL": 659.0}}}}, {"energy_eV": 300, "area_Å²": {"r²SCAN": 3.32, "LDA": 3.3, "PBE0": 3.32, "ωB97M-V": 3.33, "Hartree–Fock": 3.36, "MP2": 3.32, "CCSD(T)": 3.33, "ZBL": 3.24, "Kr–C": 3.02, "Molière": 3.44}, "formulas'_errors_in_%_of_r²SCAN's_area": {"ZBL": -2.7, "Kr–C": -9.2, "Molière": 3.6}, "nuclear_stopping": {"Se on Cs": {"energy_in_the_laboratory_eV": 478, "eV_Å²": {"r²SCAN": 743.0, "ZBL": 724.0}}, "Cs on Se": {"energy_in_the_laboratory_eV": 805, "eV_Å²": {"r²SCAN": 1250.0, "ZBL": 1220.0}}}}, {"energy_eV": 1000, "area_Å²": {"r²SCAN": 1.8, "LDA": 1.79, "PBE0": 1.8, "ωB97M-V": 1.8, "Hartree–Fock": 1.81, "ZBL": 1.77, "Kr–C": 1.67, "Molière": 1.98}, "formulas'_errors_in_%_of_r²SCAN's_area": {"ZBL": -1.4, "Kr–C": -6.9, "Molière": 9.9}, "nuclear_stopping": {"Se on Cs": {"energy_in_the_laboratory_eV": 1594, "eV_Å²": {"r²SCAN": 1340.0, "ZBL": 1320.0}}, "Cs on Se": {"energy_in_the_laboratory_eV": 2683, "eV_Å²": {"r²SCAN": 2260.0, "ZBL": 2230.0}}}}, {"energy_eV": 3000, "area_Å²": {"r²SCAN": 0.938, "LDA": 0.934, "PBE0": 0.937, "ωB97M-V": 0.938, "Hartree–Fock": 0.941, "ZBL": 0.942, "Kr–C": 0.896, "Molière": 1.06}, "formulas'_errors_in_%_of_r²SCAN's_area": {"ZBL": 0.4, "Kr–C": -4.5, "Molière": 12.8}, "nuclear_stopping": {"Se on Cs": {"energy_in_the_laboratory_eV": 4783, "eV_Å²": {"r²SCAN": 2100.0, "ZBL": 2110.0}}, "Cs on Se": {"energy_in_the_laboratory_eV": 8049, "eV_Å²": {"r²SCAN": 3530.0, "ZBL": 3540.0}}}}]}, "electronic_states": {"about": "In r²SCAN. The screening is the energy as a share of the bare nuclei's repulsion. The spin is the excess of electrons with one spin over those with the other, or 2S. Where S² is well over S(S + 1), the determinant mixes several spin states, and its spin needn't be the true ground state's. Other methods' spins are given where their lowest configuration's differs. A dipole is positive if the second atom's end is. The next configuration's energy is over the lowest's, and is given only where one that was run lies within 1 eV. It has to differ in its numbers of σ, π, δ or φ electrons, or of doubly filled orbitals.", "values": [{"distance_Å": 0.3, "screening": 0.121, "electrons": "32 σ, 37 π, 16 δ, 4 φ", "spin": 1, "S²": 0.76, "highest_filled_level_eV": -3.55, "dipole_D": -0.43, "spin_in_other_methods": {"Hartree–Fock": 3}, "next_configuration_eV": 0.01, "starts_tried": 14}, {"distance_Å": 0.35, "screening": 0.0962, "electrons": "32 σ, 37 π, 16 δ, 4 φ", "spin": 1, "S²": 0.75, "highest_filled_level_eV": -2.4, "dipole_D": -1.26, "starts_tried": 19}, {"distance_Å": 0.4, "screening": 0.0761, "electrons": "34 σ, 36 π, 15 δ, 4 φ", "spin": 1, "S²": 0.75, "highest_filled_level_eV": -3.72, "dipole_D": -1.01, "starts_tried": 19}, {"distance_Å": 0.45, "screening": 0.0604, "electrons": "34 σ, 36 π, 15 δ, 4 φ", "spin": 1, "S²": 0.75, "highest_filled_level_eV": -3.04, "dipole_D": -2.03, "starts_tried": 19}, {"distance_Å": 0.5, "screening": 0.0491, "electrons": "35 σ, 36 π, 16 δ, 2 φ", "spin": 3, "S²": 3.76, "highest_filled_level_eV": -3.51, "dipole_D": -0.18, "spin_in_other_methods": {"Hartree–Fock": 7}, "next_configuration_eV": 0.2, "starts_tried": 29}, {"distance_Å": 0.6, "screening": 0.0339, "electrons": "36 σ, 38 π, 14 δ, 1 φ", "spin": 5, "S²": 8.76, "highest_filled_level_eV": -4.26, "dipole_D": 0.25, "starts_tried": 21}, {"distance_Å": 0.7, "screening": 0.0239, "electrons": "36 σ, 40 π, 13 δ", "spin": 1, "S²": 0.75, "highest_filled_level_eV": -3.77, "dipole_D": -0.09, "next_configuration_eV": 0.5, "starts_tried": 19}, {"distance_Å": 0.8, "screening": 0.0166, "electrons": "36 σ, 40 π, 13 δ", "spin": 1, "S²": 0.75, "highest_filled_level_eV": -2.96, "dipole_D": 0.48, "starts_tried": 16}, {"distance_Å": 0.9, "screening": 0.0117, "electrons": "36 σ, 40 π, 13 δ", "spin": 1, "S²": 0.75, "highest_filled_level_eV": -2.66, "dipole_D": 1.18, "starts_tried": 14}, {"distance_Å": 1.0, "screening": 0.00856, "electrons": "36 σ, 40 π, 13 δ", "spin": 1, "S²": 0.75, "highest_filled_level_eV": -2.35, "dipole_D": 1.55, "starts_tried": 14}, {"distance_Å": 1.1, "screening": 0.00637, "electrons": "36 σ, 40 π, 13 δ", "spin": 1, "S²": 0.75, "highest_filled_level_eV": -2.01, "dipole_D": 1.58, "next_configuration_eV": 0.67, "starts_tried": 8}, {"distance_Å": 1.2, "screening": 0.00478, "electrons": "36 σ, 40 π, 13 δ", "spin": 1, "S²": 0.75, "highest_filled_level_eV": -1.71, "dipole_D": 1.52, "next_configuration_eV": 0.24, "starts_tried": 8}, {"distance_Å": 1.3, "screening": 0.00356, "electrons": "37 σ, 40 π, 12 δ", "spin": 1, "S²": 0.75, "highest_filled_level_eV": -2.39, "dipole_D": 0.77, "next_configuration_eV": 0.18, "starts_tried": 8}, {"distance_Å": 1.4, "screening": 0.00262, "electrons": "37 σ, 40 π, 12 δ", "spin": 1, "S²": 0.75, "highest_filled_level_eV": -2.37, "dipole_D": 1.21, "next_configuration_eV": 0.55, "starts_tried": 8}, {"distance_Å": 1.5, "screening": 0.00191, "electrons": "37 σ, 40 π, 12 δ", "spin": 1, "S²": 0.75, "highest_filled_level_eV": -2.33, "dipole_D": 1.72, "starts_tried": 8}, {"distance_Å": 1.6, "screening": 0.00138, "electrons": "37 σ, 40 π, 12 δ", "spin": 1, "S²": 0.75, "highest_filled_level_eV": -2.28, "dipole_D": 2.29, "starts_tried": 8}, {"distance_Å": 1.8, "screening": 0.00068, "electrons": "37 σ, 40 π, 12 δ", "spin": 1, "S²": 0.75, "highest_filled_level_eV": -2.29, "dipole_D": 1.55, "starts_tried": 8}, {"distance_Å": 2.0, "screening": 0.000268, "electrons": "37 σ, 40 π, 12 δ", "spin": 1, "S²": 0.75, "highest_filled_level_eV": -3.09, "dipole_D": 3.58, "starts_tried": 7}, {"distance_Å": 2.2, "screening": 2.29e-05, "electrons": "37 σ, 40 π, 12 δ", "spin": 1, "S²": 0.76, "highest_filled_level_eV": -3.91, "dipole_D": 5.33, "starts_tried": 6}, {"distance_Å": 2.4, "screening": -0.000126, "electrons": "37 σ, 40 π, 12 δ", "spin": 1, "S²": 0.76, "highest_filled_level_eV": -4.58, "dipole_D": 6.7, "starts_tried": 6}, {"distance_Å": 2.6, "screening": -0.000215, "electrons": "37 σ, 40 π, 12 δ", "spin": 1, "S²": 0.76, "highest_filled_level_eV": -4.31, "dipole_D": 7.88, "next_configuration_eV": 0.62, "starts_tried": 7}]}, "convergence_with_the_basis": [{"distance_Å": 0.5, "r²SCAN_eV": {"double_zeta": 2680.2, "triple_zeta": 2646.0, "quadruple_zeta": 2638.6}, "triple_over_quadruple_in_%": 0.3}, {"distance_Å": 0.9, "r²SCAN_eV": {"double_zeta": 354.6, "triple_zeta": 351.2, "quadruple_zeta": 350.1}, "triple_over_quadruple_in_%": 0.3}, {"distance_Å": 1.5, "r²SCAN_eV": {"double_zeta": 34.54, "triple_zeta": 34.29, "quadruple_zeta": 34.17}, "triple_over_quadruple_in_%": 0.3}, {"distance_Å": 2.0, "r²SCAN_eV": {"double_zeta": 3.642, "triple_zeta": 3.603, "quadruple_zeta": 3.565}, "triple_over_quadruple_in_%": 1.1}], "against_VASP": {"about": "How close VASP's PAW files can come. These are other runs than those above: r²SCAN without spin and with Fermi smearing of 0.3 eV, for the pair and its atoms, so that both codes treat spin and occupations alike. The values are free energies. VASP had its PBE-made files, a cubic box of 11 Å and the stated cutoff. Its error is against PySCF with all electrons, and includes those of its frozen cores, its overlapping spheres, its cutoff and its box, and that of PySCF's basis. The box's reached 3.5% in tests with Cs, at 3 eV. VASP's error is given as a percentage only where the all-electron repulsion is over 3 eV. A null is a run that didn't converge or finish, as VASP's may not where its spheres overlap far.", "values": [{"distance_Å": 1.0, "all_electrons_eV": 230.2, "VASP_eV": {"Se and Cs_sv at 400 eV": 221.4, "Se_sv_GW and Cs_sv_GW at 900 eV": 309.4}, "error_in_%": {"Se and Cs_sv at 400 eV": -3.8, "Se_sv_GW and Cs_sv_GW at 900 eV": 34.4}}, {"distance_Å": 1.1, "all_electrons_eV": 155.7, "VASP_eV": {"Se and Cs_sv at 400 eV": 160.4, "Se_sv_GW and Cs_sv_GW at 900 eV": 208.3}, "error_in_%": {"Se and Cs_sv at 400 eV": 3.0, "Se_sv_GW and Cs_sv_GW at 900 eV": 33.8}}, {"distance_Å": 1.2, "all_electrons_eV": 106.8, "VASP_eV": {"Se and Cs_sv at 400 eV": 113.9, "Se_sv_GW and Cs_sv_GW at 900 eV": 136.9}, "error_in_%": {"Se and Cs_sv at 400 eV": 6.7, "Se_sv_GW and Cs_sv_GW at 900 eV": 28.2}}, {"distance_Å": 1.3, "all_electrons_eV": 73.38, "VASP_eV": {"Se and Cs_sv at 400 eV": 79.53, "Se_sv_GW and Cs_sv_GW at 900 eV": 88.92}, "error_in_%": {"Se and Cs_sv at 400 eV": 8.4, "Se_sv_GW and Cs_sv_GW at 900 eV": 21.2}}, {"distance_Å": 1.4, "all_electrons_eV": 50.17, "VASP_eV": {"Se and Cs_sv at 400 eV": 54.67, "Se_sv_GW and Cs_sv_GW at 900 eV": 58.07}, "error_in_%": {"Se and Cs_sv at 400 eV": 9.0, "Se_sv_GW and Cs_sv_GW at 900 eV": 15.7}}, {"distance_Å": 1.5, "all_electrons_eV": 34.09, "VASP_eV": {"Se and Cs_sv at 400 eV": 37.16, "Se_sv_GW and Cs_sv_GW at 900 eV": 38.41}, "error_in_%": {"Se and Cs_sv at 400 eV": 9.0, "Se_sv_GW and Cs_sv_GW at 900 eV": 12.7}}, {"distance_Å": 1.6, "all_electrons_eV": 23.02, "VASP_eV": {"Se and Cs_sv at 400 eV": 25.07, "Se_sv_GW and Cs_sv_GW at 900 eV": 25.5}, "error_in_%": {"Se and Cs_sv at 400 eV": 8.9, "Se_sv_GW and Cs_sv_GW at 900 eV": 10.8}}, {"distance_Å": 1.8, "all_electrons_eV": 10.03, "VASP_eV": {"Se and Cs_sv at 400 eV": 11.03, "Se_sv_GW and Cs_sv_GW at 900 eV": 10.74}, "error_in_%": {"Se and Cs_sv at 400 eV": 9.9, "Se_sv_GW and Cs_sv_GW at 900 eV": 7.1}}, {"distance_Å": 2.0, "all_electrons_eV": 3.533, "VASP_eV": {"Se and Cs_sv at 400 eV": 4.063, "Se_sv_GW and Cs_sv_GW at 900 eV": 3.737}, "error_in_%": {"Se and Cs_sv at 400 eV": 15.0, "Se_sv_GW and Cs_sv_GW at 900 eV": 5.8}}, {"distance_Å": 2.2, "all_electrons_eV": 0.25, "VASP_eV": {"Se and Cs_sv at 400 eV": 0.557, "Se_sv_GW and Cs_sv_GW at 900 eV": 0.355}}]}, "run_times": ["a free atom's levels in PySCF, in r²SCAN and then Hartree–Fock, to choose its frozen core, 2 runs (1 atoms): 6 to 7 s each on 16 vCPUs (AMD EPYC).", "all-electron runs of a free atom in PySCF: a search of its configurations in r²SCAN, and then LDA, PBE0, ωB97M-V, Hartree–Fock, MP2 and CCSD(T), 2 runs (1 atoms): 25 to 116 s each on 16 vCPUs (AMD EPYC).", "all-electron runs of the pair at each distance in PySCF: a search of its configurations in r²SCAN, and then LDA, PBE0, ωB97M-V, Hartree–Fock, MP2 and CCSD(T) (2 atoms): 4,570 s on 32 vCPUs (Intel Xeon).", "a search of the pair's configurations, in all-electron Hartree–Fock in PySCF (2 atoms): 2,281 s on 16 vCPUs (Intel Xeon).", "all-electron r²SCAN single points without spin in PySCF, of the pair and its atoms (2 atoms): 216 s on 16 vCPUs (AMD EPYC)."]}